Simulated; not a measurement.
{"formula": "Ti5MoIr4", "space_group": "P4/mmm", "property": "optical response and colour of a metal", "method": {"name": "r²SCAN", "program": "dft", "known_error": "In our tests on 21 metals, its reflectance near 633 nm missed the measured one by 4 percentage points in the median, but by 19 to 28 in copper, TiN and AuAl₂, and in an earlier test by 38 in VN."}, "notes": ["The spectrum is that of independent particles, without local fields or spin–orbit coupling. The free electrons' damping isn't calculated, but taken as 0.1 eV. The transitions between bands are smeared by 0.1 eV, and their lifetimes, which would smooth peaks and dips, are left out.", "A reflectance is a flat surface's at normal incidence, and the colour is that of its mirror reflection in daylight. They and ε are means over polarisations. The film is free-standing and has that mean ε, and the sunlight is AM1.5G. The sphere is far smaller than the wavelength, and a value for a range is a mean over photon energy. The dip is the lowest clear local minimum from 390 to 750 nm, and its place is only rough.", "The lowest plasmon is taken as the first energy at which ε₁ rises through zero with an ε₂ under 2, or under 5 if that zero is sharp. The strongest peak of energy loss can lie far higher. Over 8 eV ε₁ often grazes zero, so the plasmon can be many eV wide, and another zero could have counted. Its energy hasn't been tested against measurement."], "structure": {"cell": {"a": 3.146, "c": 15.199}, "sites": [["Ti", "1a", 0, 0, 0], ["Ti", "2g", 0, 0, 0.1993], ["Ti", "2g", 0, 0, 0.4017], ["Mo", "1d", 0.5, 0.5, 0.5], ["Ir", "2h", 0.5, 0.5, 0.0978], ["Ir", "2h", 0.5, 0.5, 0.2941]], "relaxed_in": "r²SCAN", "starting_structure": "a calculated one from the Alexandria database"}, "values": {"unscreened_plasma_energy_of_free_electrons_eV": 4.25, "least_unscreened_plasma_energy_over_polarisations_eV": 2.15, "polarisation_of_plasmon_and_onset": "across c", "lowest_plasmon_eV": 11.39, "interband_onset_eV": null, "reflectance_percent": {"450 nm": 50, "550 nm": 53, "633 nm": 54, "650 nm": 55}, "permittivity_at_633_nm": {"ε1": 3.0, "ε2": 25}, "dip_in_reflectance": {"wavelength_nm": 440, "reflectance_percent": 50}, "interband_ε2": {"0.5 eV": 68, "0.75 eV": 43, "1 eV": 37, "1.25 eV": 34, "1.5 eV": 28, "2 eV": 24, "3 eV": 21, "5 eV": 16}, "colour_CIELAB": {"L*": 78, "a*": 0, "b*": 2, "C*": 2}, "sunlight_absorbed_by_an_opaque_piece_percent": 41, "daylight_through_a_10_nm_film_percent": 19, "width_of_hyperbolic_range_eV": 0.0, "absorption_of_a_small_sphere_in_water_um2_per_um3": {"400 to 700 nm": 10, "700 to 1350 nm": 4.5}, "mean_interband_ε2_from_800_to_2500_nm": 39}, "ground_state": {"method": "r²SCAN", "program": "dft", "energy_above_hull_meV_per_atom": 98, "magnetic_order": "none"}, "notes_on_the_results": {"notes": ["The free electrons' plasma energy is 4.25 eV (5.0 across c and 2.1 along c). The plasmon is given for light polarised across c, where the crystal conducts best. That polarisation's ε₁ first rises through zero at 1.72 eV, but with an ε₂ of 21 that is too damped to count as a plasmon. The lowest zero that is sharp, or has little loss, is the plasmon at 11.39 eV.", "For light polarised across c, the ε₂ of the transitions between bands is already over 1 at 0.3 eV, the lowest energy that is looked at, so no onset is given. A clear window, in which it stays under 1 just above the plasmon, is looked for only where the plasmon lies under 5 eV.", "At 633 nm, by axis, ε is 4.2 + 19i across c and 0.63 + 36i along c. Depending on the polarisation, it reflects 50% across c and 62% along c, a contrast of 13 points by the unrounded values.", "The absorption of a small sphere of it in water has no strong, clear peak between 0.5 and 5 eV, but rises to 31 μm² per μm³ by 5 eV. The sphere's plasmon needs ε₁ near −3.5 and a small ε₂.", "From 0.74 eV to 1.71 eV, ε₁ is negative for one polarisation and positive for another, and that is the widest of several such stretches. But to count as hyperbolic it has to be larger in size than ε₂ in both, and no such range is 0.05 eV wide. Within that stretch it comes nearest at 0.87 eV, where ε is −22 + 45i across c and 16 + 33i along c."]}, "run_times": {"this_property": ["r²SCAN single point with independent-particle optics (10 atoms, 392 k-points, 171 bands, k·p interpolation between the k-points): 5.2 min on 4 vCPUs (Intel Xeon)."]}}